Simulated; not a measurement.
{"formula": "Cu3Cr9Se16", "space_group": "R3m", "property": "relaxed structure and formation energy", "method": {"name": "r²SCAN", "program": "dft", "known_error": "On magnetic metals in our tests, it missed measured formation enthalpies by 0.08 eV per atom and volumes by 2% on average. Its competing phases and elements may have used any of our builds. Put on one zero, their energies agreed within 0.13 meV per atom in nine of ten, but about one magnetic run in fifty ended in another state."}, "notes": ["A learned potential took the relaxation's first steps, and DFT finished it. No distortion of lower symmetry was looked for, except any that an order of spins or orbitals brings, so the crystal may be unstable against one.", "The hull is built from a list of measured and predicted phases of these elements, in the same method. Most of those were relaxed by a learned potential and then loosely by DFT, which in a few left the potential's cell as it was.", "In our tests the cohesive energies of 22 transition metals missed by 0.4 eV per atom on average, and a compound carries its elements' errors in proportion.", "The states at the Fermi level are averaged over about 0.1 eV.", "A label such as Cu1 counts that element's sites, in the structure's order.", "The formation energy is relative to fcc Cu, antiferromagnetic bcc Cr and trigonal Se.", "Our list of phases has no other structure of this formula, so none was compared.", "Without a U, r²SCAN can turn an insulating sulfide or selenide with moments into a metal, as r²SCAN did GaV₄S₈ in our tests, though most such metals had no gap in HSE06 either.", "r²SCAN can give a metal moments that are too large, or that the real one lacks, and can choose the wrong order."], "values": {"formation_energy_eV_per_atom": -0.733, "energy_above_hull_meV_per_atom": 8, "cohesive_energy_eV_per_atom": 3.72, "band_gap_eV": 0.0, "states_at_fermi_level_per_eV_per_atom": 0.27, "unenhanced_sommerfeld_coefficient_mJ_per_K2_per_mol_of_atoms": 0.63, "density_g_per_cm3": 5.63, "volume_Å3_per_atom": 20.26, "magnetic_order": "ferromagnetic", "kind_of_order_is_decided_in_this_method": true, "net_moment_μB_per_formula_unit": 25.27, "dimensions_of_bonding": 3, "is_polar": true, "nearest_neighbours_Å": {"Cu–Se": 2.38, "Cr–Se": 2.42}, "neighbours": {"Cu1, Cu2 and Cu3": "4 Se at 2.38 to 2.40 Å [CuSe₄ tetrahedron]", "Cr1, Cr3, Cr4 and Cr5": "6 Se at 2.51 to 2.56 Å [CrSe₆ octahedron, angles 84 to 94°]", "Cr2": "4 Se at 2.42 Å [CrSe₄ tetrahedron]", "Se1, Se2, Se4, Se6, Se7 and Se8": "1 Cu at 2.38 to 2.40 Å and 3 Cr at 2.51 to 2.54 Å", "Se3 and Se5": "4 Cr at 2.42 to 2.56 Å"}, "shortest_distances_of_other_pairs_Å": {"Cr–Cr": 3.64}, "lowest_mixture_of_other_formulas": [{"formula": "CuCr2Se4", "space_group": "Fd-3m", "share_of_atoms": 0.625, "formation_energy_eV_per_atom": -0.709, "structure_is_from": "the Materials Project"}, {"formula": "Cr2Se3", "space_group": "R-3", "share_of_atoms": 0.357, "formation_energy_eV_per_atom": -0.834, "structure_is_from": "the Materials Project"}, {"formula": "Cu", "share_of_atoms": 0.018}], "energy_above_that_mixture_meV_per_atom": 8}, "structure": {"cell": {"a": 7.373, "c": 36.157}, "sites": [["Cu", "3a", 0, 0, 0], ["Cu", "3a", 0, 0, 0.1251], ["Cu", "3a", 0, 0, 0.5004], ["Cr", "3a", 0, 0, 0.3145], ["Cr", "3a", 0, 0, 0.6253], ["Cr", "3a", 0, 0, 0.8122], ["Cr", "9b", 0.165, 0.835, 0.3967], ["Cr", "9b", 0.1646, 0.8354, 0.8948], ["Se", "3a", 0, 0, 0.1911], ["Se", "3a", 0, 0, 0.4346], ["Se", "3a", 0, 0, 0.6922], ["Se", "3a", 0, 0, 0.9336], ["Se", "9b", 0.1548, 0.8452, 0.2696], ["Se", "9b", 0.1572, 0.8428, 0.7698], ["Se", "9b", 0.1762, 0.8238, 0.0227], ["Se", "9b", 0.1765, 0.8235, 0.5217]], "relaxed_in": "r²SCAN", "before_relaxation": {"source": "a guess, made by putting other elements into another crystal's structure, and relaxing or resizing it with learned potentials", "space_group": "R3m", "cell": {"a": 7.395, "c": 36.123}, "sites": [["Cu", "3a", 0, 0, 0], ["Cu", "3a", 0, 0, 0.1252], ["Cu", "3a", 0, 0, 0.5008], ["Cr", "3a", 0, 0, 0.3146], ["Cr", "3a", 0, 0, 0.6253], ["Cr", "3a", 0, 0, 0.8121], ["Cr", "9b", 0.1653, 0.8347, 0.3968], ["Cr", "9b", 0.1646, 0.8354, 0.895], ["Se", "3a", 0, 0, 0.1912], ["Se", "3a", 0, 0, 0.4345], ["Se", "3a", 0, 0, 0.6925], ["Se", "3a", 0, 0, 0.9338], ["Se", "9b", 0.1546, 0.8454, 0.2696], ["Se", "9b", 0.1575, 0.8425, 0.7699], ["Se", "9b", 0.176, 0.824, 0.0229], ["Se", "9b", 0.1768, 0.8232, 0.5217]]}}, "notes_on_the_results": {"notes": ["Through its 4 Se, each Cu shares corners with 12 Cr. Through its 4 to 6 Se, each Cr shares edges with 0 to 6 Cr, and corners with 0 to 6 Cu and 0 to 12 Cr (Cr–Se–Cr 121 to 122°).", "The relaxed crystal is itself among the listed phases, one built by analogy with a form of Cu₃ZnCr₈Se₁₆."]}, "run_times": {"relaxation_and_ground_state": ["The learned potential PET-OMat, first guess at the structure, which DFT may not use (28 atoms): 6 s on 4 vCPUs (AMD EPYC).", "r²SCAN single point (28 atoms, 25 k-points, spin-polarised): 76 s on 4 vCPUs (Intel Xeon).", "r²SCAN single point, 39 runs (spin-polarised): from 11 s (28 atoms, 64 k-points, light settings) to 2.5 min (56 atoms, 49 k-points, light settings) on 16 vCPUs, summing to 43 min.", "r²SCAN relaxation, 2 runs (spin-polarised, 5 steps): 86 s (28 atoms, 108 k-points) and 3.0 min (56 atoms, 49 k-points) on 16 vCPUs (Intel Xeon).", "r²SCAN single point with band energies, 2 runs (28 atoms, 196 k-points, spin-polarised): 52 s (bands at 48 k-points) and 83 s (bands at 3 k-points) on 16 vCPUs.", "Together these used 13 vCPU-hours."]}}